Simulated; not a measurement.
{"formula": "MgInGa", "space_group": "P-62m", "property": "optical response and colour of a metal", "method": {"name": "r²SCAN", "program": "dft", "known_error": "In our tests on 21 metals, its reflectance near 633 nm missed the measured one by 4 percentage points in the median, but by 19 to 28 in copper, TiN and AuAl₂, and in an earlier test by 38 in VN."}, "notes": ["The spectrum is that of independent particles, without local fields or spin–orbit coupling. The free electrons' damping isn't calculated, but taken as 0.1 eV. The transitions between bands are smeared by 0.1 eV, and their lifetimes, which would smooth peaks and dips, are left out.", "A reflectance is a flat surface's at normal incidence, and the colour is that of its mirror reflection in daylight. They and ε are means over polarisations. The film is free-standing and has that mean ε, and the sunlight is AM1.5G. The sphere is far smaller than the wavelength, and a value for a range is a mean over photon energy.", "The lowest plasmon is taken as the first energy at which ε₁ rises through zero with an ε₂ under 2, or under 5 if that zero is sharp. The strongest peak of energy loss can lie far higher. Over 8 eV ε₁ often grazes zero, so the plasmon can be many eV wide, and another zero could have counted. Its energy hasn't been tested against measurement."], "structure": {"cell": {"a": 7.362, "c": 4.105}, "sites": [["Mg", "3f", 0.2589, 0, 0], ["In", "3g", 0.6057, 0, 0.5], ["Ga", "1b", 0, 0, 0.5], ["Ga", "2c", "1/3", "2/3", 0]], "relaxed_in": "r²SCAN", "starting_structure": "a calculated one from the Alexandria database"}, "values": {"unscreened_plasma_energy_of_free_electrons_eV": 5.95, "least_unscreened_plasma_energy_over_polarisations_eV": 4.92, "polarisation_of_plasmon_and_onset": "along c", "lowest_plasmon_eV": 12.22, "interband_onset_eV": null, "reflectance_percent": {"450 nm": 82, "550 nm": 83, "633 nm": 82, "650 nm": 82}, "permittivity_at_633_nm": {"ε1": -37, "ε2": 34}, "interband_ε2": {"0.5 eV": 79, "0.75 eV": 82, "1 eV": 84, "1.25 eV": 78, "1.5 eV": 67, "2 eV": 32, "3 eV": 9.5, "5 eV": 1.8}, "plasmonic_quality_−ε1/ε2_at_633_nm": 1.1, "colour_CIELAB": {"L*": 93, "a*": 0, "b*": 0, "C*": 0}, "sunlight_absorbed_by_an_opaque_piece_percent": 19, "daylight_through_a_10_nm_film_percent": 11, "width_of_hyperbolic_range_eV": 0.0, "absorption_of_a_small_sphere_in_water_um2_per_um3": {"400 to 700 nm": 5.7, "700 to 1350 nm": 1.6}, "mean_interband_ε2_from_800_to_2500_nm": 79}, "ground_state": {"method": "r²SCAN", "program": "dft", "energy_above_hull_meV_per_atom": 69, "magnetic_order": "none"}, "notes_on_the_results": {"notes": ["The free electrons' plasma energy is 5.95 eV (4.9 across c and 7.6 along c). The plasmon is given for light polarised along c, where the crystal conducts best. With the transitions between bands, the lowest plasmon lies at 12.22 eV, where that polarisation's ε₁ rises through zero and ε₂, with the free electrons' part, is 0.11.", "For light polarised along c, the ε₂ of the transitions between bands is already over 1 at 0.3 eV, the lowest energy that is looked at, so no onset is given. A clear window, in which it stays under 1 just above the plasmon, is looked for only where the plasmon lies under 5 eV.", "At 633 nm, depending on the polarisation, it reflects 81% across c and 84% along c, a contrast of 3 points.", "The absorption of a small sphere of it in water has no strong, clear peak between 0.5 and 5 eV, but rises to 85 μm² per μm³ by 5 eV. The sphere's plasmon needs ε₁ near −3.5 and a small ε₂.", "From 0.55 eV to 1.13 eV, ε₁ is negative for one polarisation and positive for another. But to count as hyperbolic it has to be larger in size than ε₂ in both, and no such range is 0.05 eV wide. Within that stretch it comes nearest at 0.79 eV, where ε is 17 + 95i across c and −80 + 80i along c.", "The remaining notes are on the crystal's structure and ground state.", "The crystal lies 69 meV per atom above another structure of this formula, one from Alexandria in space group F-43m."]}, "run_times": {"this_property": ["r²SCAN single point with independent-particle optics (9 atoms, 396 k-points, 111 bands, k·p interpolation between the k-points): 1.9 min on 4 vCPUs (Intel Xeon)."]}}